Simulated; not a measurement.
{"formula": "BeSnN2", "space_group": "I-42d", "property": "effective masses", "method": {"name": "r²SCAN without spin–orbit coupling or phonons, as the bare bands' conductivity masses, averaged over each edge's carriers at 300 K", "program": "The DFT code and BoltzTraP2 26.3.1", "known_error": "In our tests against HSE06 with spin–orbit coupling, r²SCAN's mean masses were 8% off for the electrons of 12 semiconductors and 13% off for the holes of nine, which were mostly too light."}, "notes": ["A carrier's mass is the harmonic mean over directions.", "The distance to the next band is the least at one k-point, among the states within 0.1 eV of the edge.", "The remaining notes are on the crystal's structure and ground state.", "The gap in r²SCAN is typically 20 to 30% too narrow, by our tests."], "caution": "The crystal's structure or ground state is in some doubt; see the notes after the results.", "structure": {"cell": {"a": 4.433, "c": 8.963}, "sites": [["Be", "4a", 0, 0, 0], ["Sn", "4b", 0, 0, 0.5], ["N", "8d", 0.1978, 0.25, 0.125]], "relaxed_in": "r²SCAN", "starting_structure": "a calculated one from the Open Quantum Materials Database"}, "values": {"electron_mass_mₑ": 0.22, "electron_masses_by_direction_mₑ": {"in the ab plane": 0.21, "along c": 0.26}, "electron_density_of_states_mass_mₑ": 0.21, "effective_density_of_conduction_states_at_300_K_per_cm3": 2.5e+18, "conduction_bottom_at": "Γ", "distance_to_the_next_conduction_band_eV": 1.31, "hole_mass_mₑ": 0.81, "hole_masses_by_direction_mₑ": {"in the ab plane": 0.77, "along c": 0.91}, "hole_density_of_states_mass_mₑ": 1.9, "effective_density_of_valence_states_at_300_K_per_cm3": 6.7e+19, "valence_top_at": "Γ", "distance_to_the_next_valence_band_eV": 0.0}, "ground_state": {"method": "r²SCAN", "program": "dft", "energy_above_hull_meV_per_atom": 85, "magnetic_order": "none"}, "notes_on_the_results": {"notes": ["Two bands meet at the valence top, to within 5 meV.", "The remaining notes are on the crystal's structure and ground state.", "Another structure of this formula, one built by analogy with a form of BeSiN₂, in space group Pna2_1, lies 28 meV per atom below the crystal."]}, "run_times": {"this_property": ["r²SCAN single point with band energies, 6 runs (8 atoms, 5×5×5 k-mesh): from 7 s (bands at 66 k-points) to 16 s (bands at 320 k-points) on 4 vCPUs, summing to 70 s.", "BoltzTraP2, band interpolation and Boltzmann transport (8 atoms, 4 bands, 729 irreducible k-points): 37 s on 4 vCPUs (Intel Xeon).", "Together these used 7.1 vCPU-minutes."]}}